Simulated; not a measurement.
{"series": "HfO2 with 2n Y on cation sites and n anion vacancies, in a cell of 32 formula units, stress-free", "what_changes": "the number n", "about": "These values are gathered from the members' own records, and the series may have further members that aren't given here. A pair of members is compared in the methods that have both. The methods disagree on it if two put it in opposite orders, each by more than any stated margin, and it's otherwise too close to tell if one is within that margin. Signs are counted likewise. A percentage is null where the mean size is within the margin. Agreement between methods doesn't show that they're right.", "quantities": [{"quantity": "the monoclinic (P2₁/c) phase's energy over the polar phase's, in meV per formula unit", "methods_and_checks": ["DFT, from structures that the learned potential PET-MAD proposed. Each semilocal functional has its own relaxations, and any other method is a single point on those of r²SCAN+rVV10. The nearest checks against measurements follow, for r²SCAN+rVV10. The tetragonal phase's energy over the monoclinic's at 0 K, against the heats of that change in hot HfO2 and ZrO2: 28% too high on 2 values (mark 30%); the change is 98% off. This missed our marks. Whether the dopants with which one lab found a high remanent polarisation (Y, La, Sr, Ba, Nd, Sm and Er) favour polar over monoclinic HfO2, at 6.25%, more than those with a low one (Al, Ga, In, Mg, Co and Ni): 42 of 42 pairs go the right way. This met our marks. The order within either group wasn't tested. Which way HfO2's phases move with more Y, Sr, Ba, Mg or Ce, against experiment: 5 of 6 go the right way. This met our marks. The wrong one is Mg's."], "members": [{"member": "n = 0 (Hf32O64)", "r²SCAN+rVV10": -44.2, "r²SCAN": -61.7, "PBEsol": -60.8, "LDA": -49.6, "HSE06": -69.3, "RPA@r²SCAN": -45.1}, {"member": "n = 1 (Hf30Y2O63)", "r²SCAN+rVV10": -33.4, "r²SCAN": -50.0, "PBEsol": -49.6, "LDA": -38.1, "HSE06": -58.9}, {"member": "n = 2 (Hf28Y4O62)", "r²SCAN": -35.2, "PBEsol": -33.7, "LDA": -21.2, "HSE06": -43.6}, {"member": "n = 3 (Hf26Y6O61)", "note": "The polar phase isn't kept in LDA. Its own record lists a doubt. The cell that is listed as the polar phase is strongly distorted, and lies 40% of the way to the tetragonal phase.", "r²SCAN": -17.3, "PBEsol": -14.9, "HSE06": -25.5}]}, {"quantity": "the tetragonal (P4₂/nmc) phase's energy over the polar phase's, in meV per formula unit", "methods_and_checks": ["DFT, from structures that the learned potential PET-MAD proposed. Each semilocal functional has its own relaxations, and any other method is a single point on those of r²SCAN+rVV10. The nearest checks against measurements follow, for r²SCAN+rVV10. The tetragonal phase's energy over the monoclinic's at 0 K, against the heats of that change in hot HfO2 and ZrO2: 28% too high on 2 values (mark 30%); the change is 98% off. This missed our marks. Whether the dopants with which one lab found a high remanent polarisation (Y, La, Sr, Ba, Nd, Sm and Er) favour polar over monoclinic HfO2, at 6.25%, more than those with a low one (Al, Ga, In, Mg, Co and Ni): 42 of 42 pairs go the right way. This met our marks. The order within either group wasn't tested. Which way HfO2's phases move with more Y, Sr, Ba, Mg or Ce, against experiment: 5 of 6 go the right way. This met our marks. The wrong one is Mg's."], "members": [{"member": "n = 0 (Hf32O64)", "r²SCAN+rVV10": 81.3, "r²SCAN": 82.7, "PBEsol": 75.3, "LDA": 68.3, "HSE06": 77.2, "RPA@r²SCAN": 74.4}, {"member": "n = 1 (Hf30Y2O63)", "note": "Its own record lists a doubt. Of the Hf and Zr that could have eight bonds in the tetragonal cell, fewer keep them in r²SCAN (42%) than in r²SCAN+rVV10 (99%). So that cell has distorted there, and part of the difference between the functionals is one of structure.", "r²SCAN+rVV10": 40.8, "PBEsol": 37.5, "LDA": 25.6, "HSE06": 39.2}, {"member": "n = 2 (Hf28Y4O62)", "note": "Its own record lists a doubt. The cell that is listed as tetragonal is so only on average. It has distorted with the cell's own period, and only 67% of the Hf and Zr that could have eight bonds keep them. An undistorted tetragonal phase would lie higher.", "r²SCAN": -3.7, "PBEsol": -9.3, "LDA": -21.7, "HSE06": -7.5}, {"member": "n = 3 (Hf26Y6O61)", "note": "The polar phase isn't kept in LDA. In r²SCAN+rVV10 the tetragonal cell is nearer to the cubic phase than to the tetragonal one. Its own record lists a doubt. The cell that is listed as the polar phase is strongly distorted, and lies 40% of the way to the tetragonal phase. The cell that is listed as tetragonal is so only on average. It has distorted with the cell's own period, and only 49% of the Hf and Zr that could have eight bonds keep them. An undistorted tetragonal phase would lie higher.", "r²SCAN": -47.5, "PBEsol": -47.5, "HSE06": -47.9}]}, {"quantity": "the polar phase's gap, in eV", "methods_and_checks": ["DFT, from structures that the learned potential PET-MAD proposed. Each semilocal functional has its own relaxations, and any other method is a single point on those of r²SCAN+rVV10. The gap counts a defect's level. The nearest checks against measurements follow. The HSE06 gap, against a film of Hf0.5Zr0.5O2: 6% too high on 1 value (mark 10%). This met our marks."], "members": [{"member": "n = 0 (Hf32O64)", "r²SCAN+rVV10": 4.98, "r²SCAN": 4.98, "PBEsol": 4.38, "LDA": 4.37, "HSE06": 6.14, "G₀W₀@r²SCAN": 6.47}, {"member": "n = 1 (Hf30Y2O63)", "r²SCAN+rVV10": 3.83, "r²SCAN": 3.91, "PBEsol": 3.42, "LDA": 3.38, "HSE06": 4.94}, {"member": "n = 2 (Hf28Y4O62)", "r²SCAN+rVV10": 4.27, "r²SCAN": 4.33, "PBEsol": 3.83, "LDA": 3.82, "HSE06": 5.41}, {"member": "n = 3 (Hf26Y6O61)", "note": "The polar phase isn't kept in LDA. Its own record lists a doubt. The cell that is listed as the polar phase is strongly distorted, and lies 40% of the way to the tetragonal phase.", "r²SCAN+rVV10": 4.39, "r²SCAN": 4.44, "PBEsol": 3.93, "HSE06": 5.55}], "agreement": {"margin": 0.03, "all methods": {"on_each_member's_sign": {"agree": 4, "disagree": 0}, "on_each_pair's_order": {"agree": 6, "disagree": 0}}, "r²SCAN against r²SCAN+rVV10": {"on_each_member's_sign": {"agree": 4, "disagree": 0}, "on_each_pair's_order": {"agree": 6, "disagree": 0}, "mean_difference": 0.0475, "mean_absolute_difference_as_percent_of_the_mean_size": 1.1, "mean_absolute_difference_in_changes_between_members_as_percent_of_their_mean_size": 7.0}, "PBEsol against r²SCAN+rVV10": {"on_each_member's_sign": {"agree": 4, "disagree": 0}, "on_each_pair's_order": {"agree": 6, "disagree": 0}, "mean_difference": -0.477, "mean_absolute_difference_as_percent_of_the_mean_size": 10.9, "mean_absolute_difference_in_changes_between_members_as_percent_of_their_mean_size": 16.5}, "HSE06 against r²SCAN+rVV10": {"on_each_member's_sign": {"agree": 4, "disagree": 0}, "on_each_pair's_order": {"agree": 6, "disagree": 0}, "mean_difference": 1.14, "mean_absolute_difference_as_percent_of_the_mean_size": 26.2, "mean_absolute_difference_in_changes_between_members_as_percent_of_their_mean_size": 4.8}, "LDA against r²SCAN+rVV10": {"on_each_member's_sign": {"agree": 3, "disagree": 0}, "on_each_pair's_order": {"agree": 3, "disagree": 0}, "mean_difference": -0.503, "mean_absolute_difference_as_percent_of_the_mean_size": 11.5, "mean_absolute_difference_in_changes_between_members_as_percent_of_their_mean_size": 13.9}}}, {"quantity": "the barrier to uniform reversal by the tetragonal structure, in meV per formula unit", "methods_and_checks": ["DFT, from structures that the learned potential PET-MAD proposed. Each semilocal functional has its own relaxations, and any other method is a single point on those of r²SCAN+rVV10. A barrier is its top over the starting state, so it leaves out the larger climb from any lower structure on the way. Barriers have no measured values. The nearest checks against measurements follow, for r²SCAN+rVV10. The steepest slope of a uniform reversal's energy against its polarisation, on the route where it's least, against the coercive fields along c of (111) HfO2 films with Ce, Y or Zr: 7.7 times as large on 5 values (mark 50%). This missed our marks. Films switch by nuclei and moving walls."], "members": [{"member": "n = 0 (Hf32O64)", "r²SCAN+rVV10": 85.6, "r²SCAN": 84.6, "PBEsol": 79.8, "LDA": 78.9, "HSE06": 80.2, "RPA@r²SCAN": 83.9}, {"member": "n = 1 (Hf30Y2O63)", "r²SCAN+rVV10": 66.4, "r²SCAN": 66.1, "PBEsol": 62.0, "LDA": 60.2, "HSE06": 61.0}, {"member": "n = 2 (Hf28Y4O62)", "note": "Its own record lists a doubt. In LDA, the reversed state of the route by the tetragonal structure relaxed to a structure nearer to the tetragonal phase.", "r²SCAN+rVV10": 39.0, "r²SCAN": 41.3, "PBEsol": 35.9, "HSE06": 36.4}, {"member": "n = 3 (Hf26Y6O61)", "note": "No value, as the reversed state relaxed to a structure nearer to the cubic phase."}], "agreement": {"margin": 2.0, "all methods": {"on_each_member's_sign": {"agree": 3, "disagree": 0}, "on_each_pair's_order": {"agree": 3, "disagree": 0}}, "r²SCAN against r²SCAN+rVV10": {"on_each_member's_sign": {"agree": 3, "disagree": 0}, "on_each_pair's_order": {"agree": 3, "disagree": 0}, "mean_difference": 0.333, "mean_absolute_difference_as_percent_of_the_mean_size": 1.9, "mean_absolute_difference_in_changes_between_members_as_percent_of_their_mean_size": 7.1}, "PBEsol against r²SCAN+rVV10": {"on_each_member's_sign": {"agree": 3, "disagree": 0}, "on_each_pair's_order": {"agree": 3, "disagree": 0}, "mean_difference": -4.43, "mean_absolute_difference_as_percent_of_the_mean_size": 7.0, "mean_absolute_difference_in_changes_between_members_as_percent_of_their_mean_size": 5.8}, "HSE06 against r²SCAN+rVV10": {"on_each_member's_sign": {"agree": 3, "disagree": 0}, "on_each_pair's_order": {"agree": 3, "disagree": 0}, "mean_difference": -4.47, "mean_absolute_difference_as_percent_of_the_mean_size": 7.0, "mean_absolute_difference_in_changes_between_members_as_percent_of_their_mean_size": 6.0}, "LDA against r²SCAN+rVV10": {"on_each_member's_sign": {"agree": 2, "disagree": 0}, "on_each_pair's_order": {"agree": 1, "disagree": 0}, "mean_difference": -6.45, "mean_absolute_difference_as_percent_of_the_mean_size": 8.5, "mean_absolute_difference_in_changes_between_members_as_percent_of_their_mean_size": 2.6}}}, {"quantity": "the barrier to uniform reversal across the cation planes, in meV per formula unit", "methods_and_checks": ["DFT, from structures that the learned potential PET-MAD proposed. Each semilocal functional has its own relaxations, and any other method is a single point on those of r²SCAN+rVV10. A barrier is its top over the starting state, so it leaves out the larger climb from any lower structure on the way. Barriers have no measured values. The nearest checks against measurements follow, for r²SCAN+rVV10. The steepest slope of a uniform reversal's energy against its polarisation, on the route where it's least, against the coercive fields along c of (111) HfO2 films with Ce, Y or Zr: 7.7 times as large on 5 values (mark 50%). This missed our marks. Films switch by nuclei and moving walls."], "members": [{"member": "n = 0 (Hf32O64)", "r²SCAN+rVV10": 167.7, "r²SCAN": 182.0, "PBEsol": 170.5, "LDA": 166.2, "HSE06": 200.1, "RPA@r²SCAN": 180.2}, {"member": "n = 1 (Hf30Y2O63)", "r²SCAN+rVV10": 164.3, "r²SCAN": 176.0, "PBEsol": 164.8, "LDA": 162.3, "HSE06": 193.0}, {"member": "n = 2 (Hf28Y4O62)", "r²SCAN+rVV10": 181.7, "r²SCAN": 190.0, "PBEsol": 176.7, "LDA": 177.4, "HSE06": 204.1}, {"member": "n = 3 (Hf26Y6O61)", "note": "No value, as the reversed state relaxed to a structure nearer to the cubic phase."}], "agreement": {"margin": 2.0, "all methods": {"on_each_member's_sign": {"agree": 3, "disagree": 0}, "on_each_pair's_order": {"agree": 3, "disagree": 0}}, "r²SCAN against r²SCAN+rVV10": {"on_each_member's_sign": {"agree": 3, "disagree": 0}, "on_each_pair's_order": {"agree": 3, "disagree": 0}, "mean_difference": 11.4, "mean_absolute_difference_as_percent_of_the_mean_size": 6.7, "mean_absolute_difference_in_changes_between_members_as_percent_of_their_mean_size": 34.5}, "PBEsol against r²SCAN+rVV10": {"on_each_member's_sign": {"agree": 3, "disagree": 0}, "on_each_pair's_order": {"agree": 3, "disagree": 0}, "mean_difference": -0.567, "mean_absolute_difference_as_percent_of_the_mean_size": 1.6, "mean_absolute_difference_in_changes_between_members_as_percent_of_their_mean_size": 44.8}, "LDA against r²SCAN+rVV10": {"on_each_member's_sign": {"agree": 3, "disagree": 0}, "on_each_pair's_order": {"agree": 3, "disagree": 0}, "mean_difference": -2.6, "mean_absolute_difference_as_percent_of_the_mean_size": 1.5, "mean_absolute_difference_in_changes_between_members_as_percent_of_their_mean_size": 16.1}, "HSE06 against r²SCAN+rVV10": {"on_each_member's_sign": {"agree": 3, "disagree": 0}, "on_each_pair's_order": {"agree": 3, "disagree": 0}, "mean_difference": 27.8, "mean_absolute_difference_as_percent_of_the_mean_size": 16.3, "mean_absolute_difference_in_changes_between_members_as_percent_of_their_mean_size": 57.5}}}, {"quantity": "the barrier on the lowest free path found, in meV per formula unit", "methods_and_checks": ["DFT, from structures that the learned potential PET-MAD proposed. Each semilocal functional has its own relaxations, and any other method is a single point on those of r²SCAN+rVV10. A barrier is its top over the starting state, so it leaves out the larger climb from any lower structure on the way. On a free path the rows of atoms needn't reverse in step, so its barrier depends on the cell's size. The main method is r²SCAN+rVV10. The other methods have only the saddle that is highest in the main one. Barriers have no measured values. The nearest checks against measurements follow, for r²SCAN+rVV10. The steepest slope of a uniform reversal's energy against its polarisation, on the route where it's least, against the coercive fields along c of (111) HfO2 films with Ce, Y or Zr: 7.7 times as large on 5 values (mark 50%). This missed our marks. Films switch by nuclei and moving walls."], "members": [{"member": "n = 0 (Hf32O64)", "r²SCAN+rVV10": 60.9, "r²SCAN": 65.4, "PBEsol": 60.0, "LDA": 59.7}, {"member": "n = 1 (Hf30Y2O63)", "r²SCAN+rVV10": 51.2, "r²SCAN": 55.7, "PBEsol": 50.5, "LDA": 49.5, "HSE06": 61.5}, {"member": "n = 2 (Hf28Y4O62)", "note": "Its rows are in step at its top.", "r²SCAN+rVV10": 35.7, "r²SCAN": 36.1, "PBEsol": 32.9, "LDA": 30.9, "HSE06": 32.6}, {"member": "n = 3 (Hf26Y6O61)", "note": "No value, for a reason that its own record gives."}]}, {"quantity": "the polarisation that reverses by the tetragonal structure, in μC/cm²", "methods_and_checks": ["DFT, from structures that the learned potential PET-MAD proposed. Each semilocal functional has its own relaxations, and any other method is a single point on those of r²SCAN+rVV10. The nearest checks against measurements follow, for r²SCAN+rVV10. The polarisation by the tetragonal route, against spontaneous ones inferred from Y-doped HfO2 films: 12% off on 3 values (mark 20%). This met our marks. That polarisation, against √3 times the remanent one of (111) HfO2 films with Ce, Y or Zr: 2.1 times as large on 5 values (mark 20%); the changes are 46% off; 2 of 2 go the right way. This missed our marks. A remanent value counts only the part of a film that is polar and switches."], "members": [{"member": "n = 0 (Hf32O64)", "r²SCAN+rVV10": 53.9, "r²SCAN": 52.2, "PBEsol": 54.4, "LDA": 56.9}, {"member": "n = 1 (Hf30Y2O63)", "r²SCAN+rVV10": 49.0, "r²SCAN": 47.5, "PBEsol": 49.5, "LDA": 51.7}, {"member": "n = 2 (Hf28Y4O62)", "note": "Its own record lists a doubt. In LDA, the reversed state of the route by the tetragonal structure relaxed to a structure nearer to the tetragonal phase.", "r²SCAN+rVV10": 37.4, "r²SCAN": 36.7, "PBEsol": 37.9}, {"member": "n = 3 (Hf26Y6O61)", "note": "No value, as the reversed state relaxed to a structure nearer to the cubic phase."}], "agreement": {"margin": 0.3, "all methods": {"on_each_member's_sign": {"agree": 3, "disagree": 0}, "on_each_pair's_order": {"agree": 3, "disagree": 0}}, "r²SCAN against r²SCAN+rVV10": {"on_each_member's_sign": {"agree": 3, "disagree": 0}, "on_each_pair's_order": {"agree": 3, "disagree": 0}, "mean_difference": -1.3, "mean_absolute_difference_as_percent_of_the_mean_size": 2.8, "mean_absolute_difference_in_changes_between_members_as_percent_of_their_mean_size": 6.1}, "PBEsol against r²SCAN+rVV10": {"on_each_member's_sign": {"agree": 3, "disagree": 0}, "on_each_pair's_order": {"agree": 3, "disagree": 0}, "mean_difference": 0.5, "mean_absolute_difference_as_percent_of_the_mean_size": 1.1, "mean_absolute_difference_in_changes_between_members_as_percent_of_their_mean_size": 0.0}, "LDA against r²SCAN+rVV10": {"on_each_member's_sign": {"agree": 2, "disagree": 0}, "on_each_pair's_order": {"agree": 1, "disagree": 0}, "mean_difference": 2.85, "mean_absolute_difference_as_percent_of_the_mean_size": 5.5, "mean_absolute_difference_in_changes_between_members_as_percent_of_their_mean_size": 6.1}}}, {"quantity": "the polarisation that reverses across the cation planes, in μC/cm²", "methods_and_checks": ["DFT, from structures that the learned potential PET-MAD proposed. Each semilocal functional has its own relaxations, and any other method is a single point on those of r²SCAN+rVV10. The nearest checks against measurements follow, for r²SCAN+rVV10. The polarisation by the tetragonal route, against spontaneous ones inferred from Y-doped HfO2 films: 12% off on 3 values (mark 20%). This met our marks. That polarisation, against √3 times the remanent one of (111) HfO2 films with Ce, Y or Zr: 2.1 times as large on 5 values (mark 20%); the changes are 46% off; 2 of 2 go the right way. This missed our marks. A remanent value counts only the part of a film that is polar and switches."], "members": [{"member": "n = 0 (Hf32O64)", "r²SCAN+rVV10": 68.2, "r²SCAN": 69.3, "PBEsol": 67.7, "LDA": 67.4}, {"member": "n = 1 (Hf30Y2O63)", "r²SCAN+rVV10": 67.5, "r²SCAN": 68.5, "PBEsol": 67.1, "LDA": 67.0}, {"member": "n = 2 (Hf28Y4O62)", "r²SCAN+rVV10": 70.2, "r²SCAN": 70.5, "PBEsol": 69.9, "LDA": 70.9}, {"member": "n = 3 (Hf26Y6O61)", "note": "No value, as the reversed state relaxed to a structure nearer to the cubic phase."}], "agreement": {"margin": 0.3, "all methods": {"on_each_member's_sign": {"agree": 3, "disagree": 0}, "on_each_pair's_order": {"agree": 3, "disagree": 0}}, "r²SCAN against r²SCAN+rVV10": {"on_each_member's_sign": {"agree": 3, "disagree": 0}, "on_each_pair's_order": {"agree": 3, "disagree": 0}, "mean_difference": 0.8, "mean_absolute_difference_as_percent_of_the_mean_size": 1.2, "mean_absolute_difference_in_changes_between_members_as_percent_of_their_mean_size": 29.6}, "PBEsol against r²SCAN+rVV10": {"on_each_member's_sign": {"agree": 3, "disagree": 0}, "on_each_pair's_order": {"agree": 3, "disagree": 0}, "mean_difference": -0.4, "mean_absolute_difference_in_changes_between_members_as_percent_of_their_mean_size": 7.4}, "LDA against r²SCAN+rVV10": {"on_each_member's_sign": {"agree": 3, "disagree": 0}, "on_each_pair's_order": {"agree": 3, "disagree": 0}, "mean_difference": -0.2, "mean_absolute_difference_as_percent_of_the_mean_size": 1.0, "mean_absolute_difference_in_changes_between_members_as_percent_of_their_mean_size": 55.6}}}]}